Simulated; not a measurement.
{"formula": "KNaV2O6", "space_group": "C2/c", "property": "orbital make-up of the electronic states", "method": {"name": "r²SCAN, with Löwdin's projections of the states", "program": "our DFT code", "known_error": "In our tests on 61 crystals, our DFT code and VASP agreed within 0.05 eV on a centre and 1 point on a share nine times in ten, but another choice of orbitals often changes a share by 10 to 60% of itself, and typically moves a centre by 0.1 eV, or by 0.3 for an early metal's d and 0.7 for a metal's p."}, "notes": ["Our DFT code projects the states on free atoms' orbitals, made orthogonal by Löwdin's method, and our own script averages over energy, so counts and shares are approximate.", "A shell's centre is the mean energy of the middle 80% of its filled states, over all its element's atoms, and its marks are the means around their 10% and 90% points. Its count includes its share of the bonds, so a formally empty shell has one too.", "What a shell has below the lowest energy that is counted, as in the 2s bands of N, O and F, is left out, so its count can be short.", "Energies are from the valence-band top, and states are counted down to −12 eV, or −17 for K 3p. A shell may have gaps between its marks, so its centre is a mean and needn't be a level. Weight in a distant band can pull a mark far out, and the centre too.", "The shares of the highest filled and the lowest empty state are means over any states that are degenerate with them. Those within 0.3 eV can differ, since a flatter band nearby can outweigh that state.", "The rest of the states lies in shells that aren't named, such as most elements' outer s, or in no orbital, as between the atoms. Most metals' empty p shells aren't projected on, so their neighbours' counts and shares take in part of that weight.", "The remaining notes are on the crystal's structure and ground state.", "In a chromate or an alkali metal's vanadate, the gap in r²SCAN can be too wide, as four were by 15 to 23% in our tests."], "values": {"filled_shells": {"K 3p": {"electrons_per_atom": 6.0, "centre_eV": -10.63, "lower_mark_eV": -10.7, "upper_mark_eV": -10.6}, "V 3d": {"electrons_per_atom": 3.0, "centre_eV": -2.73, "lower_mark_eV": -3.8, "upper_mark_eV": -1.4}, "O 2p": {"electrons_per_atom": 4.8, "centre_eV": -1.71, "lower_mark_eV": -3.5, "upper_mark_eV": -0.2}}, "shares_within_0.3_eV_of_the_valence_band_top_percent": {"O 2p": 98, "V 3d": 1, "the rest": 2}, "shares_within_0.3_eV_of_the_conduction_band_bottom_percent": {"V 3d": 72, "O 2p": 25, "the rest": 3}, "shares_of_the_highest_filled_state_percent": {"O 2p": 97, "V 3d": 1, "the rest": 1}, "shares_of_the_lowest_empty_state_percent": {"V 3d": 74, "O 2p": 23, "the rest": 3}}, "structure": {"cell": {"a": 10.572, "b": 10.009, "c": 5.797, "beta": 104.45}, "sites": [["K", "4e", 0, 0.1962, 0.25], ["Na", "4e", 0, 0.5945, 0.25], ["V", "8f", 0.214, 0.0857, 0.7788], ["O", "8f", 0.1254, 0.4137, 0.1497], ["O", "8f", 0.153, 0.0148, 0.0161], ["O", "8f", 0.1562, 0.2367, 0.7154]], "relaxed_in": "r²SCAN", "starting_structure": "a measured one from the Crystallography Open Database"}, "ground_state": {"method": "r²SCAN", "program": "our DFT code", "energy_above_hull_meV_per_atom": 0, "magnetic_order": "none"}, "notes_on_the_results": {"notes": ["The highest energy at which K 3p holds most of the states is −10.55 eV, and the next band begins 6.65 eV above that."]}, "run_times": {"this_property": ["Our DFT code, r²SCAN single point with density of states (20 atoms, 80 k-points, 640-point k-mesh for the density of states): 37 s on 16 vCPUs (AMD EPYC)."]}}